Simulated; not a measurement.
{"formula": "Y6PtO12", "space_group": "R-3", "property": "orbital make-up of the electronic states", "method": {"name": "r²SCAN, with Löwdin's projections of the states", "program": "our DFT code", "known_error": "In our tests on 61 crystals, our DFT code and VASP agreed within 0.05 eV on a centre and 1 point on a share nine times in ten, but another choice of orbitals often changes a share by 10 to 60% of itself, and typically moves a centre by 0.1 eV, or by 0.3 for an early metal's d and 0.7 for a metal's p."}, "notes": ["Our DFT code projects the states on free atoms' orbitals, made orthogonal by Löwdin's method, and our own script averages over energy, so counts and shares are approximate.", "A shell's centre is the mean energy of the middle 80% of its filled states, over all its element's atoms, and its marks are the means around their 10% and 90% points. Its count includes its share of the bonds, so a formally empty shell has one too.", "What a shell has below the lowest energy that is counted, as in the 2s bands of N, O and F, is left out, so its count can be short.", "Energies are from the Fermi level, and states are counted down to −12 eV. A shell may have gaps between its marks, so its centre is a mean and needn't be a level. Weight in a distant band can pull a mark far out, and the centre too.", "Densities of states are of both spins, and are converged to about 5%, except beside narrow peaks and in dips. Those at the Fermi level are averaged over about 0.1 eV, so beside a steep edge they take in its tail.", "The rest of the states lies in shells that aren't named, such as most elements' outer s, or in no orbital, as between the atoms. Most metals' empty p shells aren't projected on, so their neighbours' counts and shares take in part of that weight.", "The d shell of Y is wide enough to take in part of the neighbours' states, so its weight in the filled states and at the Fermi level can be too high.", "These states are calculated without spin–orbit coupling, which would split Pt 5d.", "The remaining notes are on the crystal's structure and ground state.", "The ground state's two gaps alone don't show whether spin–orbit coupling has inverted the bands.", "Without a U, r²SCAN can turn an insulating oxide or halide with moments into a metal.", "The magnetic orders were compared without spin–orbit coupling, which is strong on Pt, and can change which is lowest.", "r²SCAN can give a metal moments that are too large, or that the real one lacks, and can choose the wrong order."], "caution": "The crystal's structure or ground state is in some doubt; see the notes after the results.", "structure": {"cell": {"a": 9.763, "c": 9.33}, "sites": [["Y", "18f", 0.0432, 0.2549, 0.6449], ["Pt", "3a", 0, 0, 0], ["O", "18f", 0.033, 0.2241, 0.4012], ["O", "18f", 0.0429, 0.1896, 0.8896]], "relaxed_in": "r²SCAN", "starting_structure": "a calculated one from the Alexandria database"}, "values": {"filled_shells": {"Y 4d": {"electrons_per_atom": 1.2, "centre_eV": -2.47, "lower_mark_eV": -4.1, "upper_mark_eV": -1.1}, "Pt 5d": {"electrons_per_atom": 7.1, "centre_eV": -4.96, "lower_mark_eV": -6.4, "upper_mark_eV": -0.6}, "O 2p": {"electrons_per_atom": 4.9, "centre_eV": -2.03, "lower_mark_eV": -4.4, "upper_mark_eV": -0.7}}, "states_at_the_fermi_level_per_eV_per_atom": 0.21, "mean_states_per_eV_per_atom_in_ranges_from_the_fermi_level": {"−1.5 to 0 eV": 0.85, "−0.3 to 0 eV": 0.23, "0 to 0.3 eV": 0.34, "0 to 1.5 eV": 0.07}, "shares_at_the_fermi_level_percent": {"O 2p": 62, "Pt 5d": 31, "Y 4d": 4, "the rest": 3}, "states_at_the_fermi_level_per_eV_per_atom_of_its_element": {"Y 4d": 0.025, "Pt 5d": 1.23, "O 2p": 0.21}}, "ground_state": {"method": "r²SCAN", "program": "our DFT code", "energy_above_hull_meV_per_atom": 49, "magnetic_order": "ferromagnetic", "kind_of_order_is_decided_in_this_method": false}, "notes_on_the_results": {"notes": ["Within 1.5 eV of the Fermi level the density of states, per eV and atom and averaged over about 0.1 eV, is highest (1.19) at −1.25 eV. It stays above half of that from −2.98 to −0.33 eV, which reaches beyond those 1.5 eV. Within 1.5 eV of the Fermi level it is lowest (0.000) at the upper end of that range.", "The remaining notes are on the crystal's structure and ground state.", "The magnetic order is undecided, since the lowest states are too close to rank with confidence.", "A distortion to a lower symmetry strains the crystal by up to 0.4% and shifts atoms by up to 0.03 Å, which is averaged out in the structure that is given.", "By the formula's charges, its Pt has four 5d electrons, and in an octahedron spin–orbit coupling usually leaves such an ion with no moment (J = 0). So the real crystal may well have no moments on Pt, and no order of them. In our tests K₂OsBr₆ and Ba₂YIrO₆ kept their moments even with the coupling, though both are really non-magnetic (Warzanowski et al., doi:10.1103/PhysRevB.108.125120, 2023; and Hammerath et al., arXiv:1707.06027, 2017).", "Spin–orbit coupling takes the ground state's largest spin moment from 0.61 to 0.38 μB."]}, "run_times": {"this_property": ["Our DFT code, r²SCAN single point with density of states (19 atoms, 6×6×6 k-mesh, 11×11×11 k-mesh for the density of states, spin-polarised): 4.3 min on 16 vCPUs (AMD EPYC)."]}}